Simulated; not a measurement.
{"property": "capture of carriers at a defect's level", "host": "α-Al₂O₃", "formula": "Al2O3", "space_group": "R-3c", "defect": "Cl on a site of O next to Si on a site of Al", "symbol": "Cl_O–Si_Al", "level": "(0/-1)", "series": ["Capture at the levels of Cl_O–Si_Al in α-Al₂O₃", "Capture at the (0/-1) level of Cl_O in α-Al₂O₃, alone and with a neighbouring defect", "Capture at the (0/-1) level of Si_Al in α-Al₂O₃, alone and with a neighbouring defect"], "method": "Every value is calculated by DFT, and not measured, in our plane-wave PAW DFT code. Each is under its method's name: the screened hybrid HSE06; DD-r²SCAN, which is r²SCAN with a share of 1/ε∞ = 0.322 of unscreened exact exchange; the middle-range hybrid HISS; or plain r²SCAN, whose gap is too narrow. The cell has 190 sites, on r²SCAN's lattice, with one mean-value k-point and smooth cutoffs centred on 510 eV (HSE06 and HISS) and 540 eV (DD-r²SCAN and r²SCAN). Each charge's start came from a search of many sites, shapes and spins in r²SCAN and HSE06, on an earlier build. HSE06 relaxed those starts. To find two states that a downhill path joins, one charge's structure is then given the other charge and relaxed. Each method relaxed both states at those spins, and followed each along the line through the minima, with closed shells kept unpolarised. Lower electronic states were searched for at both minima's structures, and not at the other points. The points take a looser SCF tolerance than the default, which moved a test's energy by under 0.2 meV. Where the carrier leaves its orbital on the defect, the difference of the two curves is extended as a straight line. Levels have Kumagai and Oba's correction (Phys. Rev. B 89, 195205), and count from that method's own band edges. The ions beyond the cell are added, as a second vibration that a point charge displaces, to the relaxation energies, Huang–Rhys factors, light, barriers and cross-sections. Cross-sections follow Alkauskas, Yan and Van de Walle (Phys. Rev. B 90, 075202), on each method's anharmonic curves. All take HSE06's electron–phonon coupling with the bands within 26 meV of the edge, uncorrected for the cell's charge, and a point charge's Sommerfeld factor at HSE06's harmonic mean mass. That analysis is by our own code. There is no spin–orbit coupling, dispersion term, vibrational entropy or narrowing of the gap by vibrations.", "lab_check": {"result": "This kind missed most of the marks that were set before it was compared with measurements. Only its levels passed. The figures are HSE06's, mostly for Si, Ge and GaN, and no gate oxide or silicon nitride was checked.", "levels": "Passed in HSE06 and DD-r²SCAN, and missed in the other two. 55 of 57 were found, and missed by 0.13 eV on average (10% of the gap), and by up to 0.67. DD-r²SCAN's missed by 0.13, HISS's by 0.18 and r²SCAN's by 0.28. Differences within a host missed by 0.14 eV, which is 90% of their mean size, though those over 0.2 eV had the right sign in 93% of pairs. The only three in oxides (Ga₂O₃ and ZnO) were all about 0.4 eV too shallow (34 to 71% of their depth). HSE06's gaps of GaN and AlN are 8% too narrow, and the other hybrids' 5 to 16% too wide. Oxides' gaps may be further off.", "relaxation_energies": "Missed. 20 were too large by 0.17 eV on average (53% of the measured mean), as an offset and not a factor, and the other hybrids' were larger still. In GaN about 0.07 eV of that comes from how the measured ones are defined. Changes within a host were good to 28%, and those over 0.1 eV had the right sign in 96% of pairs. Ten phonon energies were 37% too low, largely as they leave out the ions beyond the cell.", "light": "Missed. All 16 energies were too low, by 0.45 eV on average (17%; DD-r²SCAN's missed by 12% and HISS's by 11%) and by up to 1.3 in ZnO, though changes over 0.2 eV within a host all had the right sign. Ten widths in GaN were within 11% on average, but their order was unreliable.", "cross_sections": "Missed badly. 30 of 44 got a value. The 16 that release under three times their relaxation energy were off by a median factor of 10, and by up to 10⁵. The other 14 were off by a median factor of about 6,000, and by up to 10¹⁰ or more, nearly all too low, as were all 7 at attractive centres.", "barriers": "Missed. The cross-sections' own had a value for only 11, which missed by 0.02 eV on average, or as much as their size. Of the 16 classical barriers on the curves, 8 were under 0.1 eV, and the rest were 0.12 to 2.3 eV. So a high barrier or a small cross-section here doesn't show that the real capture is slow."}, "known_error": "A random sample, of 69 levels of 25 defects, was repeated in HSE06 in a cell about twice as large, at one k-point. In gaps over 2 eV the levels moved by 0.3% of the gap on average, the relaxation energies by 1.5% of their mean and the barriers by 5% of theirs. In narrower gaps those were 1.3%, 7% and 27%, the last mostly in a few cases. Cross-sections typically moved under twofold, but at worst by over 10⁵ (in Ge). By the later, fuller set of those repeats, about one in nine distances between the minima, and one in seven Huang–Rhys factors, moved by 10% or more. Searching 26 crossings in all coordinates changed their barriers by about 20% of their mean, and lowered 5 by over 0.1 eV. In a small cell, VASP's HSE06 repeated 172 sums of the two relaxation energies to 0.3% of their mean in the wider gaps, and to 0.5% in the narrower. In one more it ended in another electronic state, and was 55% higher. A barrier that rests on an extended curve is rough. Searching 61 defects again, with three times the random moves, found a lower state at 7 of their 183 stable charges (4%).", "definitions": "Q is the mass-weighted distance along the straight line from the higher charge's minimum (x = 0) to the lower's (x = 1). A charge's relaxation energy is its energy at the other's structure above its own minimum. Its phonon energy is from the cell's curvature along Q about that minimum, and its Huang–Rhys factor counts the phonons in its relaxation. A barrier on the curves is the least classical energy at which the two states meet, with the carrier at its band's edge. Tunnelling or a crossing off the line can make a real activation energy far lower, and a repulsive centre's field adds to it. Marcus's is (released − λ)²/4λ, for the mean relaxation energy λ, where the two are within twofold. A capture is inverted if it releases more than the final charge's relaxation energy. Light's energies are vertical ones, between the level and that band's edge. They're given where they lie in the gap and both charges keep the carrier on the defect, and don't show that it glows. A width is at half height, for a Gaussian. It takes one vibration along the line for all those in the cell, and so is narrower than they would give wherever soft and stiff ones both take part. A cross-section is for direct capture by many phonons alone, into one final structure, and is the coefficient over √(3kT/m), with the density-of-states mass. It leaves out capture through excited or hydrogen-like states, other vibrations, Auger capture and light, so a real one can be far larger. The carrier is taken to be in its band, though many oxides trap holes by themselves. A host's atom between the sites, with an empty site beside it, has sometimes just swung aside by about 1 Å, with its bonds whole. A small v is a vacancy.", "notes_with_values_in_HSE06_unless_they_name_another_method": ["Some of these results are doubtful; see the notes after them."], "band_gap_eV": {"HSE06": 8.11, "DD-r²SCAN": 10.15, "HISS": 9.45, "r²SCAN": 7.15}, "level_above_valence_band_eV": {"HSE06": 7.21, "DD-r²SCAN": 8.3, "HISS": 7.98, "r²SCAN": 6.35}, "distance_between_the_minima_u½Å": {"HSE06": 3.46, "DD-r²SCAN": 3.66, "HISS": 3.65, "r²SCAN": 3.32}, "longest_move_of_an_atom_Å": {"HSE06": 0.4, "DD-r²SCAN": 0.41, "HISS": 0.42, "r²SCAN": 0.38}, "part_of_each_relaxation_energy_from_ions_beyond_the_cell_eV": 0.39, "states": [{"charge": 0, "net_spin_μB": 0, "structure_in_HSE06": "One Cl lies on a 4-fold site of O, with 3 Al at 2.12 to 2.22 Å and 6 O at 2.63 to 2.75 Å. One Si lies between the sites, with 3 O at 1.71 to 1.73 Å. A 6-fold site of Al is empty, 1.89 Å from the Cl and 1.43 Å from the Si. Those two atoms are 3.00 Å apart.", "relaxation_energy_eV": {"HSE06": 1.99, "DD-r²SCAN": 2.22, "HISS": 2.26, "r²SCAN": 1.93}, "phonon_energy_meV": {"HSE06": 42, "DD-r²SCAN": 42, "HISS": 42, "r²SCAN": 42}, "Huang_Rhys_factor": {"HSE06": 41.0, "DD-r²SCAN": 47.0, "HISS": 48.0, "r²SCAN": 40.0}}, {"charge": -1, "net_spin_μB": 1, "structure_in_HSE06": "One Cl lies on a 4-fold site of O, with 3 Al at 2.13 to 2.22 Å, 6 O at 2.67 to 2.75 Å and 1 Si at 2.71 Å. One Si lies between the sites, with 3 O at 1.84 to 2.02 Å. A 6-fold site of Al is empty, 1.92 Å from the Cl and 1.03 Å from the Si. Those two atoms are 2.71 Å apart.", "relaxation_is_a_rough_one_from_an_extended_curve_in": "HSE06, DD-r²SCAN, HISS and r²SCAN", "relaxation_energy_eV": {"HSE06": 2.62, "DD-r²SCAN": 3.06, "HISS": 3.08, "r²SCAN": 2.53}, "phonon_energy_meV": {"HSE06": 39, "DD-r²SCAN": 39, "HISS": 40, "r²SCAN": 41}, "Huang_Rhys_factor": {"HSE06": 60.0, "DD-r²SCAN": 71.0, "HISS": 71.0, "r²SCAN": 56.0}}], "electron_capture": {"reaction": "Cl_O–Si_Al(0) + e⁻ → Cl_O–Si_Al(-1)", "centre": "neutral", "energy_released_eV": {"HSE06": 0.9, "DD-r²SCAN": 1.85, "HISS": 1.47, "r²SCAN": 0.8}, "barrier_rests_on_an_extended_curve_in": "HSE06, DD-r²SCAN and r²SCAN", "barrier_on_the_curves_eV": {"HSE06": "0.2 to 0.3, by where the extension begins"}, "Marcus's_barrier_eV": {"HSE06": 0.21, "DD-r²SCAN": 0.06, "HISS": 0.13, "r²SCAN": 0.23}, "absorbed_light_that_frees_the_carrier_eV": {"HSE06": 2.89, "DD-r²SCAN": 4.06, "HISS": 3.73, "r²SCAN": 2.73}, "direct_multiphonon_cross_section_at_300_K_cm²": {"DD-r²SCAN": 3.7e-17, "HISS": 1.3e-18, "r²SCAN": 3.9e-20}, "its_range_among_the_hybrids_in_decades": 1.5, "in_HSE06": {"coupling_eV_per_u½Å": 0.017, "coupling_taken_at": "Cl_O–Si_Al(-1)", "Sommerfeld_factor_at_300_K": 1.0}}, "hole_capture": {"reaction": "Cl_O–Si_Al(-1) + h⁺ → Cl_O–Si_Al(0)", "centre": "attractive", "energy_released_eV": {"HSE06": 7.21, "DD-r²SCAN": 8.3, "HISS": 7.98, "r²SCAN": 6.35}, "barrier_on_the_curves_eV": {"HSE06": "not found, as the level stops moving", "DD-r²SCAN": "not found, as the level stops moving", "HISS": "not found, as the level stops moving", "r²SCAN": "not found, as the level stops moving"}, "Marcus's_barrier_eV": {"HSE06": "over 2.5", "DD-r²SCAN": "over 2.5", "HISS": "over 2.5", "r²SCAN": 1.91}, "emitted_light_eV": {"HSE06": 5.22, "DD-r²SCAN": 6.09, "HISS": 5.71, "r²SCAN": 4.42}, "its_width_at_0_K_eV": {"HSE06": 0.61, "DD-r²SCAN": 0.63, "HISS": 0.63, "r²SCAN": 0.62}, "no_cross_section": "The curves give none."}, "agreement_between_methods": {"the_level_lies": {"in the gap's upper half": "HSE06, DD-r²SCAN, HISS and r²SCAN"}, "the_electron's_capture_is": {"not inverted": "HSE06, DD-r²SCAN, HISS and r²SCAN"}, "the_hole's_capture_is": {"inverted": "HSE06, DD-r²SCAN, HISS and r²SCAN"}, "range_of_λ_among_the_hybrids_as_percent_of_its_mean": 14}, "atoms_in_HSE06": {"orbital_that_takes_the_carrier": "By Löwdin's projections at x = 0.5 and one k-point, which can make like atoms differ, it has 62% on Si1 (mostly p), 8% on O3 (mostly p), 7% on O1 (mostly p) and 5% on O2 (mostly p), and 1% on the half of the atoms that is furthest from the defect.", "bonds_and_near_distances_that_change_most_Å_from_0_to_-1": ["O3–Si1 1.731 → 2.025", "Al1–O3 2.091 → 1.881", "Al4–O8 2.021 → 2.217", "O7–Al4 2.022 → 2.217", "Al4–O6 2.005 → 2.186", "Al5–O3 2.031 → 1.865"], "columns": "atom | place at x = 0, in Å from the defect's middle | move to x = 1, in Å | moments at x = 0 and 1, in μB | Bader charges likewise", "nearest_atoms": ["Cl1 | -0.45 -0.87 -1.27 | -0.02 -0.02 0.00 | 0.00 0.09 | -0.89 -0.92", "Si1 | 0.22 0.43 1.35 | 0.04 0.04 -0.40 | 0.00 0.47 | 1.78 1.05", "O1 | 0.97 1.86 0.79 | 0.16 0.23 0.01 | 0.00 0.07 | -1.73 -1.76", "O2 | 1.13 -0.93 0.84 | 0.14 -0.15 -0.03 | 0.00 0.05 | -1.73 -1.75", "O3 | -1.45 0.35 0.87 | -0.32 -0.07 0.00 | 0.00 0.06 | -1.72 -1.72", "Al1 | -2.40 -0.98 -0.43 | -0.03 0.03 0.04 | 0.00 0.01 | 2.57 2.57", "Al2 | 0.33 -2.51 -2.39 | 0.00 0.00 0.00 | 0.00 0.01 | 2.57 2.57", "O4 | -0.50 1.79 -1.57 | 0.01 0.02 -0.02 | 0.00 0.03 | -1.70 -1.70", "O5 | 1.81 0.45 -1.58 | 0.01 -0.01 0.01 | 0.00 0.02 | -1.70 -1.70", "Al3 | 0.34 0.58 -2.75 | 0.00 -0.01 0.02 | 0.00 0.01 | 2.58 2.58", "Al4 | 0.24 0.44 3.67 | 0.00 0.01 -0.24 | 0.00 0.04 | 2.54 2.54", "Al5 | -2.22 -0.97 2.20 | -0.01 0.02 -0.01 | 0.00 0.01 | 2.59 2.58", "O6 | 0.96 1.70 5.06 | 0.00 0.01 0.01 | 0.00 0.00 | -1.72 -1.72", "O7 | -1.22 0.43 5.07 | -0.02 -0.01 0.02 | 0.00 0.00 | -1.72 -1.72", "O8 | 0.97 -0.83 5.07 | 0.01 -0.01 0.01 | 0.00 0.00 | -1.72 -1.72"]}, "curves_in_HSE06": {"columns": "x | Q in u½Å | the cell's energy in eV above its own minimum, of Cl_O–Si_Al(0) | of Cl_O–Si_Al(-1). Brackets mark a point that the curve leaves out, as one charge's electrons are changing their state there or before it, and a dash one that wasn't obtained.", "points": ["-0.92 | -3.19 | 2.613 | (3.982)", "-0.69 | -2.39 | 1.412 | (2.802)", "-0.46 | -1.61 | 0.615 | (2.022)", "-0.25 | -0.86 | 0.170 | (1.592)", "0.00 | 0.00 | 0.000 | (1.423)", "0.25 | 0.87 | 0.147 | (1.279)", "0.50 | 1.73 | 0.527 | 0.603", "0.75 | 2.60 | 1.032 | 0.145", "1.00 | 3.46 | 1.592 | 0.000", "1.24 | 4.30 | 2.202 | 0.125", "1.53 | 5.31 | 3.096 | 0.601", "1.81 | 6.28 | 4.193 | 1.414", "2.09 | 7.25 | 5.572 | 2.603"]}, "host_crystal": {"primitive_cell_Å": ["-4.7596 0.0000 0.0000", "2.3798 -4.1219 0.0000", "-2.3798 1.3740 4.3321"], "supercell_matrix": [[-2, -3, -1], [0, 2, -1], [3, 0, -1]], "nearest_image_Å": 12.7, "means_over_directions_in_r²SCAN": {"optical_permittivity": 3.1, "static_permittivity": 10.1, "mean_longitudinal_optical_phonon_meV": 108}, "masses_of_one_band_and_valley_in_HSE06": {"electron": {"density_of_states": 0.38, "harmonic_mean": 0.38}, "hole": {"density_of_states": 2.1, "harmonic_mean": 0.9}}}, "notes_on_the_results": {"notes_with_values_in_HSE06_unless_they_name_another_method": ["In Cl_O–Si_Al(0), Si has left its site.", "In Cl_O–Si_Al(-1), Si has left its site.", "In HSE06, DD-r²SCAN, HISS and r²SCAN the level stops moving along the line before it reaches the valence band. An excited state, which an extended curve may follow, or other motions could still take it there, so this doesn't show that holes are captured slowly."]}, "run_times": ["HSE06 relaxation and search for lower electronic states in our DFT code, 3 runs (190 atoms): 24 to 28 s each on one H100.", "HSE06 in our DFT code: both charges' relaxations, the points of both curves, and the searches for lower electronic states (190 atoms): 139 s on one H100.", "HSE06 relaxation of the perfect supercell, and band edges in the primitive cell, in our DFT code (190 atoms): 22 s on one H200.", "HSE06 electron–phonon couplings with the band edges in our DFT code (190 atoms): 91 s on one H100.", "DD-r²SCAN in our DFT code: both charges' relaxations, the points of both curves, and the searches for lower electronic states (190 atoms): 217 s on one H100.", "DD-r²SCAN relaxation of the perfect supercell, and band edges in the primitive cell, in our DFT code (190 atoms): 14 s on one H200.", "HISS in our DFT code: both charges' relaxations, the points of both curves, and the searches for lower electronic states (190 atoms): 290 s on one H100.", "HISS relaxation of the perfect supercell, and band edges in the primitive cell, in our DFT code (190 atoms): 28 s on one H200.", "r²SCAN in our DFT code: both charges' relaxations, the points of both curves, and the searches for lower electronic states (190 atoms): 712 s on 32 vCPUs (AMD EPYC 9755).", "r²SCAN relaxation of the perfect supercell, and band edges in the primitive cell, in our DFT code (190 atoms): 12 s on 32 vCPUs (AMD EPYC)."]}